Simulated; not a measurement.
{"formula": "Ca3Al2TiO8", "space_group": "P2_1", "property": "surface energy and band edges", "of": {"face": "(0 0 1)", "terminations": ["2 O, with Ti at 0.11 Å beneath it as cut", "Ca2O2, with 2 O at 1.69 Å beneath it as cut"]}, "method": {"name": "r²SCAN on a slab, with HSE06 for the band edges that are marked so", "program": "dft", "known_error": "In our tests on ten faces, ionisation energies were on average 0.4 eV off in HSE06 and 0.8 in r²SCAN, and up to 1.1 and 1.7 too low (MgO), and seven faces' affinities 0.3 and 0.4 eV off on average, and up to 0.9 and 1.2; the surface energy is untested."}, "notes": ["The band edges are the crystal's own, and leave out the face's states in the gap, which either side may hold.", "The cut breaks 27.6 Ca–O (2.49 to 2.93 Å), 3.5 Al–O (1.90 Å) and 3.5 Ti–O (1.85 Å) bonds per nm², for the two new faces together.", "The slab's two sides differ, so its energy and stress are their means, and any pair of numbers is in the order of the terminations.", "The slab is bare and stoichiometric. A learned potential (PET-OMat) chose its cut and starting positions, from which r²SCAN relaxed it, with its middle held. A reconstruction may have been missed.", "The remaining notes are on the crystal's structure and ground state.", "In a wide-gap oxide of Ti, V, Nb, Ta, Mo or W, the gap in r²SCAN is typically 0 to 15% below the measured edge of absorption, by our tests."], "structure": {"cell": {"a": 5.45, "b": 5.316, "c": 10.895, "beta": 90.22}, "sites": [["Ca", "2a", 0.2199, 0, 0.1863], ["Ca", "2a", 0.2231, 0.9976, 0.8121], ["Ca", "2a", 0.2353, 0.9877, 0.5005], ["Al", "2a", 0.2563, 0.4907, 0.6747], ["Al", "2a", 0.3246, 0.5387, 0.9977], ["Ti", "2a", 0.2635, 0.4908, 0.3354], ["O", "2a", 0.0044, 0.7366, 0.6545], ["O", "2a", 0.0055, 0.2424, 0.6549], ["O", "2a", 0.1797, 0.4706, 0.136], ["O", "2a", 0.1909, 0.4778, 0.8548], ["O", "2a", 0.3163, 0.4895, 0.5028], ["O", "2a", 0.3925, 0.8693, 0.0002], ["O", "2a", 0.495, 0.7407, 0.6966], ["O", "2a", 0.4967, 0.7466, 0.3029]], "relaxed_in": "r²SCAN", "starting_structure": "a guess, made by putting other elements into another crystal's structure, and relaxing or resizing it with learned potentials", "slab": {"atoms": 56, "thickness_A": 21.8, "surface_cell": {"a": 5.32, "b": 5.45, "gamma": 90.0}}}, "values": {"mean_surface_energy_J_per_m2": 1.37, "ionisation_energy_eV": [6.63, 4.74], "electron_affinity_eV": [3.07, 1.18], "ionisation_energy_hse06_eV": [7.34, 5.44], "electron_affinity_hse06_eV": [2.54, 0.64], "filled_surface_states_above_valence_top_eV": 0.68, "mean_tensile_surface_stress_averaged_over_directions_N_per_m": 1.7, "outer_atoms_move_out_from_slab_middle_A": [{"O": -0.11}, {"O": 0.08, "Ca": -0.16}]}, "ground_state": {"method": "r²SCAN", "program": "dft", "energy_above_hull_meV_per_atom": 0, "magnetic_order": "none"}, "run_times": {"this_property": ["The learned potential PET-OMat, first guess at the structure, which DFT may not use (28 atoms): 11 s on 4 vCPUs (AMD EPYC).", "The learned potential PET-OMat, screening and relaxations of candidate slabs, 3 runs (at most 128 atoms): from 2.0 min (1 face) to 8.4 min (14 faces) on 16 vCPUs, summing to 14 min.", "r²SCAN single point, 11 runs (cell with vacuum): from 15 s (84 atoms, 3 k-points) to 2.2 min (140 atoms, 8 k-points) on 16 vCPUs, summing to 8.1 min.", "r²SCAN single point, 4 runs (28 atoms): from 30 s (9 k-points, cell with vacuum) to 45 s (48 k-points) on 4 vCPUs (Intel Xeon), summing to 2.5 min.", "r²SCAN relaxation in a fixed cell, 8 runs (cell with vacuum): from 19 s (28 atoms, 12 k-points, 6 steps) to 4.7 min (140 atoms, 8 k-points, 15 steps) on 16 vCPUs (Intel Xeon), summing to 13 min.", "r²SCAN single point with band energies, 4 runs (cell with vacuum): from 84 s (56 atoms, 16 k-points, bands at 38 k-points) to 4.9 min (140 atoms, 8 k-points, bands at 18 k-points) on 16 vCPUs (Intel Xeon), summing to 12 min.", "r²SCAN single point with band energies, 2 runs (28 atoms, bands at 1 k-point): 18 s (18 k-points) and 29 s (24 k-points) on 4 vCPUs (Intel Xeon).", "HSE06 single point with band energies (28 atoms, 18 k-points, bands at 2 k-points): 35 s on 16 vCPUs (Intel Xeon).", "HSE06 single point, 3 runs (cell with vacuum): from 42 s (28 atoms, 9 k-points) to 3.1 min (84 atoms, 3 k-points) on 16 vCPUs (Intel Xeon), summing to 6.6 min.", "Together these used 15 vCPU-hours.", "These runs were for 4 cuts of its faces together."]}}